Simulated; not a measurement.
{"formula": "Rb", "space_group": "Im-3m", "property": "relaxed structure and ground state", "method": {"name": "vdW-DF2", "program": "VASP 6.6.1", "in_general": "The crystal is relaxed with density functional theory in VASP, a plane-wave PAW code, using vdW-DF2, a nonlocal van der Waals functional, with spin. DFT starts from a learned potential's guess (PET-MAD or PET-OMat) where that lies near the starting structure, and from the starting structure too where the guess goes far. A few collinear magnetic orders are tried wherever a moment survives, and the relaxation keeps the starting symmetry unless such an order lowers it. All this is at 0 K, for perfectly ordered crystals, without zero-point energy, spin–orbit coupling or a Hubbard U. VASP gives the energies, forces and stresses, and our own optimiser moves the atoms and the cell, with the stress corrected for the finite cutoff."}, "structure": {"cell": {"a": 5.542}, "sites": [["Rb", "2a", 0, 0, 0]], "relaxed_in": "vdW-DF2", "starting_structure": "a measured one from the Crystallography Open Database", "before_relaxation": {"space_group": "Im-3m", "cell": {"a": 5.609}, "sites": [["Rb", "2a", 0, 0, 0]]}}, "values": {"volume_Å3_per_atom": 85.12, "density_g_per_cm3": 1.67, "formation_energy_eV_per_atom": 0.0, "band_gap_eV": 0.0, "magnetic_order": "none"}, "measured": ["Measured at 77 K: a = 5.609 Å (Kelly and Pearson, Canadian Journal of Physics, 1955; COD 9012877). The relaxed volume is 3.5% smaller."], "notes_on_the_results": {"notes": ["Relaxed Rb: space group Im-3m, 1 atom in the primitive cell, 85.12 Å³ per atom, 1.67 g/cm³", "Neighbours: Rb has 8 Rb at 4.80 Å [cube].", "Formation energy: 0.000 eV per atom, from bcc Rb (space group Im-3m).", "Magnetism: no moments survive from a start with parallel spins. The first, coarse run had moments, which died in the relaxation.", "Band gap (vdW-DF2): none, so it is a metal. The density of states at the Fermi level, averaged over about 0.1 eV, is 0.93 per eV per atom."]}, "run_times": {"this_calculation": ["VASP, vdW-DF2 single point (1 atom, 4×4×4 k-mesh, spin-polarised, light settings): 19 s on 16 vCPUs (AMD EPYC).", "The learned potential PET-OMat, finite-difference Hessian to precondition DFT's relaxation, 3 runs (1 atom): 9 to 12 s each on 4 vCPUs (Intel Xeon), summing to 32 s.", "VASP, vdW-DF2 relaxation, 3 runs (1 atom): from 58 s (11×11×11 k-mesh, 3 steps) to 4.1 min (8×8×8 k-mesh, spin-polarised, 5 steps) on 16 vCPUs (AMD EPYC), summing to 6.7 min.", "VASP, vdW-DF2 single point with band energies (1 atom, 8×8×8 k-mesh, bands at 68 k-points): 23 s on 16 vCPUs (AMD EPYC).", "Together these used 2.0 vCPU-hours."]}}